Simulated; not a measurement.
{"formula": "W2PdPt8", "space_group": "C2/m", "property": "orbital make-up of the electronic states", "method": {"name": "r²SCAN, with Löwdin's projections of the states", "program": "our DFT code", "known_error": "In our tests on 61 crystals, our DFT code and VASP agreed within 0.05 eV on a centre and 1 point on a share nine times in ten, but another choice of orbitals often changes a share by 10 to 60% of itself, and typically moves a centre by 0.1 eV, or by 0.3 for an early metal's d and 0.7 for a metal's p."}, "notes": ["Our DFT code projects the states on free atoms' orbitals, made orthogonal by Löwdin's method, and our own script averages over energy, so counts and shares are approximate.", "A shell's centre is the mean energy of the middle 80% of its filled states, over all its element's atoms, and its marks are the means around their 10% and 90% points. Its count includes its share of the bonds, so a formally empty shell has one too.", "Energies are from the Fermi level, and states are counted down to −12 eV, or −17 for W 5d. A shell may have gaps between its marks, so its centre is a mean and needn't be a level. Weight in a distant band can pull a mark far out, and the centre too.", "Densities of states are of both spins, and are converged to about 5%, except beside narrow peaks and in dips. Those at the Fermi level are averaged over about 0.1 eV, so beside a steep edge they take in its tail.", "The rest of the states lies in shells that aren't named, such as most elements' outer s, or in no orbital, as between the atoms. Most metals' empty p shells aren't projected on, so their neighbours' counts and shares take in part of that weight.", "These states are calculated without spin–orbit coupling, which would split Pt 5d and W 5d."], "values": {"filled_shells": {"W 5d": {"electrons_per_atom": 4.8, "centre_eV": -3.61, "lower_mark_eV": -6.7, "upper_mark_eV": -0.5}, "Pd 4d": {"electrons_per_atom": 9.3, "centre_eV": -2.75, "lower_mark_eV": -5.3, "upper_mark_eV": -0.8}, "Pt 5d": {"electrons_per_atom": 8.9, "centre_eV": -3.79, "lower_mark_eV": -6.4, "upper_mark_eV": -1.1}}, "states_at_the_fermi_level_per_eV_per_atom": 0.8, "mean_states_per_eV_per_atom_in_ranges_from_the_fermi_level": {"−1.5 to 0 eV": 0.99, "−0.3 to 0 eV": 0.9, "0 to 0.3 eV": 0.74, "0 to 1.5 eV": 0.6}, "shares_at_the_fermi_level_percent": {"Pt 5d": 60, "W 5d": 24, "Pd 4d": 8, "the rest": 9}, "states_at_the_fermi_level_per_eV_per_atom_of_its_element": {"W 5d": 1.04, "Pd 4d": 0.68, "Pt 5d": 0.66}}, "structure": {"cell": {"a": 14.21, "b": 3.917, "c": 6.246, "beta": 104.88}, "sites": [["W", "4i", 0.2735, 0, 0.3586], ["Pd", "2a", 0, 0, 0], ["Pt", "4i", 0.0969, 0, 0.4588], ["Pt", "4i", 0.1833, 0, 0.9152], ["Pt", "4i", 0.358, 0, 0.8024], ["Pt", "4i", 0.4508, 0, 0.2729]], "relaxed_in": "r²SCAN", "starting_structure": "a calculated one from the Alexandria database"}, "ground_state": {"method": "r²SCAN", "program": "our DFT code", "energy_above_hull_meV_per_atom": 40, "magnetic_order": "none"}, "notes_on_the_results": {"notes": ["Within 1.5 eV of the Fermi level the density of states, per eV and atom and averaged over about 0.1 eV, is highest (1.15) at −1.30 eV. Within 1.5 eV of the Fermi level it is lowest (0.43) at +1.20 eV."]}, "run_times": {"this_property": ["Our DFT code, r²SCAN single point with density of states (11 atoms, 600 k-points, 3,179-point k-mesh for the density of states): 2.3 min on 16 vCPUs (Intel Xeon)."]}}